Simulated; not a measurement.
{"formula": "Na3Sc3TeS8", "space_group": "R-3m", "property": "Bader charges", "method": {"name": "r²SCAN, with Bader's analysis of the density", "program": "our DFT code", "known_error": "In our tests on over 100 crystals, our DFT code's and VASP's mean charges of an element differed by 0.01 e in the median, and by about 0.3 e at most, in perchlorates, where our DFT code's match a calculation with all the electrons."}, "notes": ["Sites are numbered by element in the order of the structure's list, and are given only where an element's atoms differ by 0.05 e or more.", "A Bader charge is not an oxidation state: in a salt it's usually smaller, and in an alloy it also counts how the atoms share the space.", "Our own script averages the atoms' charges, and gives any maximum of the density on a bond between two like atoms of a non-metal or metalloid to those atoms.", "The values leave out spin–orbit coupling.", "The remaining notes are on the crystal's structure and ground state.", "The gap in r²SCAN is typically 20 to 30% too narrow, by our tests."], "structure": {"cell": {"a": 7.55, "c": 19.838}, "sites": [["Na", "9d", 0.5, 0, 0.5], ["Sc", "9e", 0.5, 0, 0], ["Te", "3a", 0, 0, 0], ["S", "6c", 0, 0, 0.2613], ["S", "18h", 0.1639, 0.8361, 0.5939]], "relaxed_in": "r²SCAN", "starting_structure": "a calculated one from the Alexandria database"}, "values": {"mean_charges_e": {"Na": 0.87, "Sc": 1.89, "Te": 1.3, "S": -1.19}, "charges_of_unlike_sites_e": {"S1": -1.38, "S2": -1.13}, "mean_basin_volumes_Å3": {"Na": 9.3, "Sc": 10.2, "Te": 18.7, "S": 31.1}}, "ground_state": {"method": "r²SCAN", "program": "our DFT code", "energy_above_hull_meV_per_atom": 13, "magnetic_order": "none"}, "run_times": {"this_property": ["Our DFT code, r²SCAN single point with Bader charges (15 atoms, 5×5×5 k-mesh): 27 s on 4 vCPUs (Intel Xeon)."]}}